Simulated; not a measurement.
{"formula": "PrNi", "space_group": "Cmcm", "property": "relaxed structure and ground state", "method": {"name": "RPBE", "program": "our DFT code", "in_general": "The crystal is relaxed with density functional theory in our DFT code, a plane-wave PAW code, using RPBE, a GGA functional, with spin. DFT starts from a learned potential's guess (PET-MAD or PET-OMat) where that lies near the starting structure, and from the starting structure too where the guess goes far. A few collinear magnetic orders are tried wherever a moment survives, and the relaxation keeps the starting symmetry unless such an order lowers it. All this is at 0 K, for perfectly ordered crystals, without zero-point energy, spin–orbit coupling, a Hubbard U or long-range dispersion forces.", "caveats": ["Holding 4f in the core can leave false steps in formation energy against La and Lu, which keep it in the valence. We haven't measured them in RPBE. A frozen 4f shell overstates the lanthanides' contraction. In our r²SCAN tests against measured cells, insulators' volumes were typically 2% too large with Pr or Nd and 1 to 2% too small with Dy to Tm, against 0.5% too large with Y, La or Lu.", "Our PAW files hold the 4f electrons of Pr in the core, as those of a trivalent ion, so its 4f moments and levels are left out unless a method treats that shell by name."]}, "notes": ["Pr is calculated as trivalent, with its 4f electrons held in the core, so their moment and levels are left out. Its PAW file is pslibrary's, regenerated by Quantum ESPRESSO 7.5's atomic code with an added f projector that was set by agreement with VASP.", "Holding 4f in the core can leave false steps in formation energy against La and Lu, which keep it in the valence. We haven't measured them in RPBE. A frozen 4f shell overstates the lanthanides' contraction. In our r²SCAN tests against measured cells, insulators' volumes were typically 2% too large with Pr or Nd and 1 to 2% too small with Dy to Tm, against 0.5% too large with Y, La or Lu."], "values": {"volume_Å3_per_atom": 23.48, "density_g_per_cm3": 7.06, "formation_energy_eV_per_atom": -0.29, "band_gap_eV": 0.0, "magnetic_order_without_4f_moments": "none"}, "structure": {"cell": {"a": 3.936, "b": 10.919, "c": 4.369}, "sites": [["Pr", "4c", 0, 0.1373, 0.25], ["Ni", "4c", 0, 0.4317, 0.25]], "relaxed_in": "RPBE", "starting_structure": "a measured one from the Crystallography Open Database", "before_relaxation": {"space_group": "Cmcm", "cell": {"a": 3.831, "b": 10.543, "c": 4.369}, "sites": [["Pr", "4c", 0, 0.1382, 0.25], ["Ni", "4c", 0, 0.4276, 0.25]]}}, "measured": ["Measured at an unlisted temperature: a = 3.831 Å, b = 10.543 Å and c = 4.369 Å (Physical Review B 68, 134452, 2003; COD 1534001). The relaxed volume is 6.4% larger. In the measured cell, the relaxed fractional coordinates put every atom within 0.05 Å of its measured place."], "notes_on_the_results": {"notes": ["Relaxed PrNi: space group Cmcm, 4 atoms in the primitive cell, 23.48 Å³ per atom, 7.06 g/cm³", "Neighbours: Pr has 7 Ni (2 at 2.99, 4 at 3.04 and 1 at 3.21 Å) and 8 Pr (2 at 3.71, 4 at 3.83 and 2 at 3.94 Å). Ni has 2 Ni at 2.65 Å (111° apart) and 7 Pr (2 at 2.99, 4 at 3.04 and 1 at 3.21 Å).", "Formation energy: −0.290 eV per atom, from double hcp Pr (space group P6_3/mmc) and ferromagnetic fcc Ni (space group Fm-3m).", "Magnetism: no moments. No lower state came from starting with parallel or opposed spins. Pr's 4f moment is left out, since its 4f electrons are held in the core.", "Band gap (RPBE): none, so it is a metal. The density of states at the Fermi level, averaged over about 0.1 eV, is 0.86 per eV per atom."]}, "run_times": {"this_calculation": ["Our DFT code, RPBE single point, 16 runs: from 2 s (4 atoms, 320 k-points, light settings) to 16 s (8 atoms, 192 k-points, spin-polarised, light settings) on 4 vCPUs (AMD EPYC), summing to 2.5 min.", "Our DFT code, RPBE relaxation (4 atoms, 480 k-points, 7 steps): 18 s on 4 vCPUs (AMD EPYC).", "Our DFT code, RPBE relaxation (4 atoms, 2,160 k-points, 9 steps): 35 s on 16 vCPUs (AMD EPYC).", "Our DFT code, RPBE single point with band energies (4 atoms, 480 k-points, bands at 358 k-points): 7 s on 4 vCPUs (AMD EPYC).", "Together these used 21 vCPU-minutes."]}}